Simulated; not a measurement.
{"formula": "Na3Nd2TmTe6", "space_group": "C2/m", "property": "electric field gradients and quadrupole couplings", "method": {"name": "r²SCAN+rVV10", "program": "our DFT code", "known_error": "In our tests on 74 crystals, 83 quadrupole couplings of various elements lay typically 10% from the measured ones, and within 25% four times in five, though small ones can be far off."}, "notes": ["The gradients are for atoms at rest. Vzz is the tensor's principal value of largest size. A coupling is the size of eQVzz/h, for the isotope's tabulated quadrupole moment Q (Stone, IAEA, INDC(NDS)-0833, 2021). A site's number counts its element's sites in the structure's order.", "Spin–orbit coupling is left out, which can move the gradients at and beside Te. In our tests it moved some heavy elements' by next to nothing, and Bi's in Bi₂Se₃ by over half.", "Any hyperfine field from the 4f moments of Nd and Tm is left out.", "The remaining notes are on the crystal's structure and ground state.", "Nd and Tm are calculated as trivalent, with their 4f electrons held in the core, so those moments and levels are left out. Their PAW files are pslibrary's, regenerated with an added f projector that was set by agreement with VASP.", "Tm's empty 4f level may really lie below the conduction band, and narrow the gap.", "The gap in r²SCAN+rVV10 is typically 20 to 30% too narrow, by our tests.", "With spin–orbit coupling a gap in r²SCAN+rVV10 is usually too narrow, so it needn't be nearer the real one than the gap without.", "The ground state's values with spin–orbit coupling are our DFT code's without it, plus the changes that VASP finds in r²SCAN, since our DFT code can't add it with our PAW files that hold 4f electrons in the core."], "caution": "The crystal's structure or ground state is in some doubt; see the notes after the results.", "structure": {"cell": {"a": 7.723, "b": 13.376, "c": 7.865, "beta": 109.14}, "sites": [["Na", "2a", 0, 0, 0], ["Na", "4g", 0, 0.3299, 0], ["Nd", "4h", 0, 0.1661, 0.5], ["Tm", "2d", 0, 0.5, 0.5], ["Te", "4i", 0.2576, 0, 0.7395], ["Te", "8j", 0.2411, 0.3385, 0.7393]], "relaxed_in": "r²SCAN+rVV10", "starting_structure": "a calculated one from the Alexandria database"}, "values": {"sites": {"Na1": {"Vzz_1e21_V_per_m2": 0.24, "asymmetry": 0.3, "Vzz_axis": "towards a neighbouring Te", "isotope": "23Na", "quadrupole_coupling_size_MHz": 0.605, "highest_NQR_line_MHz": 0.307}, "Na2": {"Vzz_1e21_V_per_m2": -0.12, "asymmetry": 0.0, "Vzz_axis": "towards a neighbouring Te", "isotope": "23Na", "quadrupole_coupling_size_MHz": 0.302, "highest_NQR_line_MHz": 0.151}, "Nd": {"Vzz_1e21_V_per_m2": null}, "Tm": {"Vzz_1e21_V_per_m2": null}, "Te1": {"Vzz_1e21_V_per_m2": 2.2, "asymmetry": 0.1}, "Te2": {"Vzz_1e21_V_per_m2": 2.08, "asymmetry": 0.07}}}, "ground_state": {"method": "r²SCAN+rVV10", "program": "our DFT code", "energy_above_hull_meV_per_atom": 4, "magnetic_order_without_4f_moments": "none"}, "notes_on_the_results": {"notes": ["In 10²¹ V/m², Vzz comes out as +0.38 (asymmetry 0.24) at Nd and −1.69 (asymmetry 0.17) at Tm. That isn't given as a value, since the 4f electrons are frozen as a round shell, which leaves out their own gradient.", "The remaining notes are on the crystal's structure and ground state.", "The ground state's band edges weren't searched for again with spin–orbit coupling, so its gap with that may be too wide."]}, "run_times": {"this_property": ["Our DFT code, r²SCAN+rVV10 single point with electric field gradients (12 atoms, 96 k-points): 11 s on 16 vCPUs (Intel Xeon)."]}}